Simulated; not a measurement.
{"formula": "Sc4BiSbN", "space_group": "Cmcm", "property": "Bader charges", "method": {"name": "r²SCAN, with Bader's analysis of the density", "program": "our DFT code", "known_error": "In our tests on over 100 crystals, our DFT code's and VASP's mean charges of an element differed by 0.01 e in the median, and by about 0.3 e at most, in perchlorates, where our DFT code's match a calculation with all the electrons."}, "notes": ["A Bader charge is not an oxidation state: in a salt it's usually smaller, and in an alloy it also counts how the atoms share the space.", "Our own script averages the atoms' charges, and gives any maximum of the density on a bond between two like atoms of a non-metal or metalloid to those atoms.", "Electrons between the atoms, as in an electride, count as an atom's unless the density has a maximum there.", "The values leave out spin–orbit coupling."], "caution": "The crystal's structure or ground state is in some doubt; see the notes after the results.", "structure": {"cell": {"a": 6.178, "b": 15.087, "c": 6.179}, "sites": [["Sc", "4c", 0, 0.0938, 0.25], ["Sc", "4c", 0, 0.4021, 0.25], ["Sc", "8d", 0.25, 0.25, 0], ["Bi", "4c", 0, 0.6013, 0.25], ["Sb", "4c", 0, 0.8947, 0.25], ["N", "4c", 0, 0.2493, 0.25]], "relaxed_in": "r²SCAN", "starting_structure": "a calculated one from the Alexandria database"}, "values": {"mean_charges_e": {"Sc": 1.47, "Bi": -1.86, "Sb": -2.0, "N": -2.02}, "mean_basin_volumes_Å3": {"Sc": 12.1, "Bi": 40.8, "Sb": 40.4, "N": 14.3}}, "ground_state": {"method": "r²SCAN", "program": "our DFT code", "energy_above_hull_meV_per_atom": 64, "magnetic_order": "ferromagnetic", "kind_of_order_is_decided_in_this_method": false}, "notes_on_the_results": {"notes": ["The remaining notes are on the crystal's structure and ground state.", "The magnetic order is undecided, since the lowest states are too close to rank with confidence. DFT often gives a metal weak moments that the real one lacks, so this one's may not be real."]}, "run_times": {"this_property": ["Our DFT code, r²SCAN single point with Bader charges (14 atoms, 320 k-points, spin-polarised): 38 s on 16 vCPUs (AMD EPYC)."]}}